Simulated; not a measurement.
{"formula": "Ca2Pt7InP3", "space_group": "I-4m2", "property": "orbital make-up of the electronic states", "method": {"name": "r²SCAN, with Löwdin's projections of the states", "program": "our DFT code", "known_error": "In our tests on 61 crystals, our DFT code and VASP agreed within 0.05 eV on a centre and 1 point on a share nine times in ten, but another choice of orbitals often changes a share by 10 to 60% of itself, and typically moves a centre by 0.1 eV, or by 0.3 for an early metal's d and 0.7 for a metal's p."}, "notes": ["Our DFT code projects the states on free atoms' orbitals, made orthogonal by Löwdin's method, and our own script averages over energy, so counts and shares are approximate.", "A shell's centre is the mean energy of the middle 80% of its filled states, over all its element's atoms, and its marks are the means around their 10% and 90% points. Its count includes its share of the bonds, so a formally empty shell has one too.", "Energies are from the Fermi level, and states are counted down to −12 eV, or −17 for In 5s, In 5p and P 3p. A shell may have gaps between its marks, so its centre is a mean and needn't be a level. Weight in a distant band can pull a mark far out, and the centre too.", "Densities of states are of both spins, and are converged to about 5%, except beside narrow peaks and in dips. Those at the Fermi level are averaged over about 0.1 eV, so beside a steep edge they take in its tail.", "The rest of the states lies in shells that aren't named, such as most elements' outer s, or in no orbital, as between the atoms. Most metals' empty p shells aren't projected on, so their neighbours' counts and shares take in part of that weight.", "The empty d shell of Ca is projected on for the shares, and not for the counts.", "The d shell of Ca is wide enough to take in part of the neighbours' states, so its weight at the Fermi level can be too high.", "These states are calculated without spin–orbit coupling, which would split In 5p and Pt 5d."], "values": {"filled_shells": {"Pt 5d": {"electrons_per_atom": 9.0, "centre_eV": -3.85, "lower_mark_eV": -6.3, "upper_mark_eV": -1.8}, "In 5s": {"electrons_per_atom": 1.2, "centre_eV": -6.74, "lower_mark_eV": -9.2, "upper_mark_eV": -1.3}, "In 5p": {"electrons_per_atom": 2.2, "centre_eV": -4.84, "lower_mark_eV": -7.9, "upper_mark_eV": -1.5}, "P 3p": {"electrons_per_atom": 3.8, "centre_eV": -5.01, "lower_mark_eV": -7.4, "upper_mark_eV": -0.9}}, "states_at_the_fermi_level_per_eV_per_atom": 0.31, "mean_states_per_eV_per_atom_in_ranges_from_the_fermi_level": {"−1.5 to 0 eV": 0.39, "−0.3 to 0 eV": 0.28, "0 to 0.3 eV": 0.36, "0 to 1.5 eV": 0.33}, "shares_at_the_fermi_level_percent": {"Pt 5d": 53, "P 3p": 22, "Ca 3d": 7, "In 5p": 3, "In 5s": 1, "the rest": 13}, "states_at_the_fermi_level_per_eV_per_atom_of_its_element": {"Ca 3d": 0.15, "Pt 5d": 0.31, "In 5s": 0.047, "In 5p": 0.13, "P 3p": 0.3}}, "structure": {"cell": {"a": 4.045, "c": 27.257}, "sites": [["Ca", "4e", 0, 0, 0.3322], ["Pt", "2a", 0, 0, 0], ["Pt", "4e", 0, 0, 0.2077], ["Pt", "4f", 0, 0.5, 0.0757], ["Pt", "4f", 0, 0.5, 0.5774], ["In", "2b", 0, 0, 0.5], ["P", "2c", 0, 0.5, 0.25], ["P", "4e", 0, 0, 0.1241]], "relaxed_in": "r²SCAN", "starting_structure": "a calculated one, made by putting other elements into a structure from the Materials Project or the Crystallography Open Database and relaxing it with the learned potential PET-OMat"}, "ground_state": {"method": "r²SCAN", "program": "our DFT code", "energy_above_hull_meV_per_atom": 0, "magnetic_order": "none"}, "notes_on_the_results": {"notes": ["Within 1.5 eV of the Fermi level the density of states, per eV and atom and averaged over about 0.1 eV, is highest (0.67) at −1.30 eV. Within 1.5 eV of the Fermi level it is lowest (0.27) at −0.25 eV."]}, "run_times": {"this_property": ["Our DFT code, r²SCAN single point with density of states, 2 runs (13 atoms, 9×9×9 k-mesh, 16×16×16 k-mesh for the density of states): 89 s to 2.2 min each on 16 vCPUs (AMD EPYC).", "Of these, the runs added for the analysis of the shells (methods run: r²SCAN) used 35 vCPU-minutes.", "Of these, the runs added for the analysis of the Fermi level (methods run: r²SCAN) used 24 vCPU-minutes.", "A calculation may also rest on runs that weren't added for it."]}}